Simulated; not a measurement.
{"material": "amorphous SiO₂/largely crystalline HfO₂ with an oxide layer of 50% Al and 50% Ca", "family": "dipole layers between amorphous silica and largely crystalline hafnia", "design": {"dopant": "Ca", "codopant": "Al", "share": 50}, "added_cations_1e14_per_cm2": {"Al": 3.63, "Ca": 3.63}, "method": "Learned potentials made this structure. NEP89 quenched the two films, and PET-MAD relaxed them, and then, with every mass set to 25 u, melted the middle of the stack at 5000 K, held it at 3200 K for 4.5 ps, cooled it to 1400 K in 9 ps and then to 100 K, and relaxed it. r²SCAN at 500 eV (PAW, Γ point, dipole correction) then relaxed it for up to 12 steps, towards 0.12 eV/Å. Atoms tagged 0 stayed where the potentials put them, and those tagged 2 moved as one body. The undoped stacks' and crystalline oxides' values were calculated beforehand in the DFT code, with the same PAW files. A threshold shift is the vacuum step of a blank, which is the same stack with a layer of HfO₂, less this stack's.", "check_against_measurements": "This method missed its check: for six elements, differences between mean shifts were 0.32 V off, where 0.25 was allowed and predicting no change gives 0.44. That supports a large change's direction, and not its size. The other quantities are unchecked. Measured with Al alone, in other stacks: +40 mV for each 10¹⁴/cm² (Suarez-Segovia et al., IEEE Electron Device Letters), and +0.12 V for 0.56 nm of its oxide (Zheng et al., IEEE Transactions on Electron Devices, 2022). No measured shift was compared for Ca.", "limits": "There is no silicon channel, gate metal or fixed charge, and the layer was put at the interface by hand. The potentials have no explicit long-range electrostatics. PET-MAD's energies favour large dipoles more than r²SCAN's do, so it probably exaggerates differences between layers. The slab's free faces can set its gap. The melt's height is fixed by an assumed volume for each oxide, which the added thickness mostly repeats.", "note": "This is one small glass. Its step scatters from glass to glass by 0.6 to 1.2 V, depending on the layer, so only the mean of many is a prediction. A state's shares are as the DFT code divides it among the atoms, and another division would give other shares.", "zero_of_the_shifts": "The blank only adds HfO₂ to HfO₂, which should shift nothing, yet its vacuum step lies 0.26 ± 0.05 V from that of the stack with no layer, for an unknown cause. So the zero of these shifts is unsure by about that much, and those from the blank were mostly more negative than the measured ones.", "threshold_shift_of_all_cells_V": {"mean": -0.407, "standard_error": 0.08, "cells": 128, "mean_from_the_stack_with_no_layer": -0.143}, "r2SCAN": {"vacuum_step_hafnia_less_silica_eV": 0.767, "slab_gap_eV": 3.499, "highest_filled_state_shares": {"O": 0.95, "Si": 0.0, "Hf": 0.05, "Al": 0.0, "Ca": 0.0}, "lowest_empty_state_shares": {"O": 0.7, "Si": 0.26, "Hf": 0.0, "Al": 0.0, "Ca": 0.03}, "threshold_shift_V": -2.597, "largest_force_left_eV_per_angstrom": 0.084, "dopants": {"Al": {"effective_coordination_number": 3.92, "oxygen_bond_angstrom": 1.75, "share_of_its_oxygens_on_Si": 0.62, "share_of_its_oxygens_on_Hf": 0.44}, "Ca": {"effective_coordination_number": 5.03, "oxygen_bond_angstrom": 2.356, "share_of_its_oxygens_on_Si": 0.48, "share_of_its_oxygens_on_Hf": 0.67}}, "Si_O_Si_bridges": 40, "oxygens_on_one_Si": 17, "O_O_bonds": 0}, "structure_from_the_learned_potentials": {"cell_angstrom": [10.5, 10.5, 28.0], "elements": "O O Si O O Si O O O O Si Si O Si O O Si Si Si O Si O O O Si Si O O O O Si Si O O O O Si O O O O O Si O Si Si O Si O O O O Si O O O O O O O O Si O Si Si Si O O Si O O O O O Hf O O O O O O Hf Hf Hf Hf O Hf Hf O O O O O O O Hf O Hf O O O O O O Hf O Hf Hf O O Hf O Hf O O O O O Hf Hf Hf O O Hf O O O Hf O O O Hf Hf O O Hf O O O O Hf Hf O O O Al O Ca O O O Ca O Ca Al Al O O O Al Ca O", "tags": "100111001101111001110010100101000110100000010100001100010110011111110101211221212111122111112222212112211222112221221111111122221112212212112222111111111111111111", "positions_angstrom": [[1.403, 1.353, 13.137], [4.109, 6.675, 7.16], [1.584, 4.051, 7.684], [1.446, 9.127, 12.272], [7.454, 7.638, 12.87], [2.201, 2.727, 13.336], [2.352, 7.379, 5.407], [8.678, 5.124, 7.301], [4.231, 3.72, 9.771], [8.836, 3.472, 9.424], [1.629, 8.667, 6.128], [7.924, 6.061, 12.859], [6.308, 1.728, 15.718], [1.478, 8.9, 9.27], [5.909, 9.985, 13.477], [1.655, 8.47, 7.754], [7.398, 9.168, 8.217], [6.063, 8.487, 12.83], [9.409, 9.77, 10.456], [9.602, 8.402, 11.291], [3.836, 0.393, 5.985], [2.869, 3.189, 7.216], [2.338, 6.433, 14.916], [0.127, 3.354, 7.519], [0.631, 7.904, 11.666], [7.943, 5.652, 5.937], [7.91, 9.407, 5.117], [8.387, 5.557, 11.35], [6.96, 10.434, 7.296], [0.153, 9.852, 9.403], [5.672, 6.67, 7.58], [6.789, 10.482, 5.676], [5.194, 10.15, 5.435], [2.61, 1.731, 9.669], [1.319, 7.594, 10.207], [5.534, 3.272, 6.342], [7.944, 1.276, 15.586], [0.074, 8.82, 5.64], [6.182, 8.06, 8.276], [6.534, 6.389, 6.249], [7.602, 4.289, 5.064], [2.514, 9.981, 5.733], [3.943, 3.288, 5.986], [4.998, 0.569, 9.984], [9.007, 8.393, 5.842], [5.346, 0.118, 11.655], [3.984, 0.674, 7.591], [2.973, 6.073, 6.154], [8.116, 2.613, 6.967], [3.692, 1.853, 5.232], [1.734, 4.173, 9.318], [2.519, 3.316, 11.813], [9.042, 3.619, 7.815], [3.614, 4.779, 5.332], [7.008, 1.477, 5.031], [5.102, 5.857, 11.096], [8.846, 6.849, 5.29], [1.483, 4.47, 16.852], [8.583, 3.041, 12.077], [8.65, 8.45, 7.441], [5.913, 5.393, 8.548], [3.584, 0.549, 9.181], [9.254, 0.574, 11.316], [8.199, 4.01, 10.891], [2.738, 3.254, 10.222], [5.42, 4.778, 9.984], [3.398, 2.357, 14.467], [6.636, 3.767, 10.426], [7.038, 2.917, 5.801], [7.957, 9.784, 9.584], [1.665, 5.462, 6.905], [6.622, 1.149, 11.694], [0.472, 5.991, 22.962], [0.87, 8.024, 18.253], [0.138, 6.096, 17.808], [8.113, 7.732, 20.954], [5.392, 0.737, 21.149], [3.34, 8.171, 17.12], [8.157, 2.48, 22.908], [3.783, 9.364, 19.301], [0.467, 2.491, 22.968], [4.591, 0.505, 14.863], [2.652, 7.587, 18.919], [0.47, 5.83, 14.404], [2.816, 4.121, 18.741], [0.465, 9.493, 22.969], [6.865, 4.231, 22.535], [5.122, 9.295, 17.723], [8.267, 0.206, 16.773], [1.443, 2.751, 18.824], [4.084, 0.706, 16.88], [9.296, 5.928, 19.316], [8.113, 4.229, 20.95], [8.157, 9.477, 22.914], [5.392, 4.236, 21.145], [1.615, 7.742, 22.54], [0.142, 0.739, 21.152], [5.298, 2.145, 17.739], [2.862, 7.748, 20.953], [0.657, 0.886, 17.05], [4.067, 3.676, 17.07], [8.113, 0.728, 20.956], [5.392, 7.74, 21.147], [4.091, 2.492, 19.307], [0.107, 2.724, 17.297], [0.14, 7.741, 21.153], [4.277, 2.487, 21.435], [6.863, 7.732, 22.538], [9.363, 2.479, 19.019], [4.614, 6.063, 16.057], [1.613, 0.741, 22.543], [8.162, 5.976, 22.909], [9.528, 2.486, 21.437], [6.108, 7.675, 17.972], [5.716, 2.485, 22.962], [2.908, 9.493, 22.913], [6.646, 5.202, 13.367], [6.931, 2.605, 18.765], [3.245, 4.535, 15.39], [3.76, 7.833, 15.211], [8.111, 4.288, 18.813], [8.851, 2.57, 15.938], [5.263, 9.207, 15.703], [8.109, 0.726, 18.835], [2.863, 4.239, 20.949], [2.913, 5.992, 22.904], [2.91, 2.494, 22.911], [9.53, 5.985, 21.436], [10.347, 6.928, 15.981], [6.17, 0.286, 18.488], [4.176, 5.952, 19.027], [9.526, 9.488, 21.44], [6.862, 0.732, 22.54], [3.019, 9.703, 14.485], [5.719, 5.985, 22.959], [4.28, 5.988, 21.431], [1.663, 5.777, 19.094], [0.142, 4.236, 21.151], [9.369, 4.548, 17.233], [9.344, 9.777, 19.223], [1.618, 4.239, 22.538], [4.276, 9.489, 21.438], [5.715, 9.484, 22.966], [2.863, 0.746, 20.956], [6.681, 4.936, 17.581], [5.406, 6.127, 17.677], [4.029, 4.689, 13.645], [7.628, 4.468, 15.49], [0.585, 6.651, 12.643], [8.977, 5.637, 14.005], [5.678, 9.016, 11.331], [6.954, 1.565, 9.488], [8.268, 0.819, 14.092], [10.128, 9.381, 17.003], [2.324, 10.392, 12.972], [5.06, 5.719, 12.825], [2.846, 9.689, 9.599], [1.41, 3.953, 14.162], [4.916, 7.442, 13.413], [8.226, 1.364, 12.464], [2.307, 0.695, 18.716], [3.93, 0.503, 12.391]]}, "structure_after_r2SCAN": {"cell_angstrom": [10.5, 10.5, 28.0], "elements": "O O Si O O Si O O O O Si Si O Si O O Si Si Si O Si O O O Si Si O O O O Si Si O O O O Si O O O O O Si O Si Si O Si O O O O Si O O O O O O O O Si O Si Si Si O O Si O O O O O Hf O O O O O O Hf Hf Hf Hf O Hf Hf O O O O O O O Hf O Hf O O O O O O Hf O Hf Hf O O Hf O Hf O O O O O Hf Hf Hf O O Hf O O O Hf O O O Hf Hf O O Hf O O O O Hf Hf O O O Al O Ca O O O Ca O Ca Al Al O O O Al Ca O", "tags": "100111001101111001110010100101000110100000010100001100010110011111110101211221212111122111112222212112211222112221221111111122221112212212112222111111111111111111", "positions_angstrom": [[1.389, 1.449, 13.171], [4.109, 6.675, 7.16], [1.584, 4.051, 7.684], [1.459, 9.271, 12.224], [7.457, 7.741, 12.767], [2.193, 2.825, 13.34], [2.352, 7.379, 5.407], [8.678, 5.124, 7.301], [4.216, 3.774, 9.79], [8.817, 3.497, 9.416], [1.629, 8.667, 6.128], [7.938, 6.169, 12.789], [6.341, 1.816, 15.63], [1.499, 8.956, 9.258], [5.886, 10.074, 13.375], [1.655, 8.47, 7.754], [7.398, 9.168, 8.217], [6.057, 8.571, 12.734], [9.432, 9.851, 10.418], [9.633, 8.518, 11.298], [3.836, 0.393, 5.985], [2.869, 3.189, 7.216], [2.376, 6.565, 14.856], [0.127, 3.354, 7.519], [0.666, 8.016, 11.667], [7.943, 5.652, 5.937], [7.91, 9.407, 5.117], [8.39, 5.643, 11.278], [6.96, 10.434, 7.296], [0.174, 9.914, 9.362], [5.672, 6.67, 7.58], [6.789, 10.482, 5.676], [5.194, 10.15, 5.435], [2.608, 1.782, 9.65], [1.334, 7.668, 10.21], [5.534, 3.272, 6.342], [7.979, 1.377, 15.513], [0.074, 8.82, 5.64], [6.182, 8.06, 8.276], [6.534, 6.389, 6.249], [7.602, 4.289, 5.064], [2.514, 9.981, 5.733], [3.943, 3.288, 5.986], [5.02, 0.677, 9.966], [9.007, 8.393, 5.842], [5.354, 0.215, 11.656], [3.984, 0.674, 7.591], [2.973, 6.073, 6.154], [8.116, 2.613, 6.967], [3.692, 1.853, 5.232], [1.726, 4.207, 9.305], [2.472, 3.38, 11.8], [9.042, 3.619, 7.815], [3.614, 4.779, 5.332], [7.008, 1.477, 5.031], [5.12, 5.944, 11.056], [8.846, 6.849, 5.29], [1.549, 4.627, 16.764], [8.601, 3.137, 12.075], [8.65, 8.45, 7.441], [5.913, 5.393, 8.548], [3.603, 0.607, 9.185], [9.234, 0.709, 11.191], [8.197, 4.082, 10.879], [2.724, 3.299, 10.225], [5.418, 4.814, 9.995], [3.413, 2.467, 14.442], [6.634, 3.813, 10.444], [7.038, 2.917, 5.801], [7.974, 9.793, 9.566], [1.665, 5.462, 6.905], [6.642, 1.239, 11.678], [0.507, 6.111, 22.89], [0.93, 8.15, 18.177], [0.182, 6.229, 17.769], [8.147, 7.852, 20.881], [5.427, 0.857, 21.076], [3.418, 8.267, 17.058], [8.192, 2.6, 22.835], [3.834, 9.48, 19.224], [0.502, 2.611, 22.895], [4.614, 0.627, 14.857], [2.702, 7.705, 18.857], [0.504, 5.945, 14.399], [2.87, 4.247, 18.683], [0.5, 9.613, 22.896], [6.899, 4.351, 22.463], [5.187, 9.401, 17.669], [8.301, 0.327, 16.709], [1.491, 2.882, 18.713], [4.111, 0.817, 16.834], [9.333, 6.043, 19.24], [8.147, 4.349, 20.877], [8.192, 9.597, 22.841], [5.426, 4.356, 21.073], [1.649, 7.862, 22.467], [0.177, 0.859, 21.079], [5.344, 2.258, 17.696], [2.897, 7.868, 20.88], [0.68, 1.0, 16.974], [4.142, 3.804, 17.009], [8.147, 0.848, 20.883], [5.426, 7.86, 21.075], [4.127, 2.605, 19.236], [0.163, 2.841, 17.206], [0.175, 7.861, 21.08], [4.311, 2.607, 21.362], [6.898, 7.852, 22.466], [9.412, 2.595, 18.923], [4.69, 6.176, 15.958], [1.647, 0.861, 22.47], [8.196, 6.096, 22.836], [9.562, 2.606, 21.364], [6.166, 7.782, 17.895], [5.75, 2.605, 22.89], [2.943, 9.613, 22.84], [6.667, 5.31, 13.31], [6.976, 2.729, 18.688], [3.289, 4.661, 15.353], [3.807, 7.95, 15.156], [8.17, 4.396, 18.743], [8.877, 2.684, 15.836], [5.32, 9.332, 15.639], [8.161, 0.847, 18.775], [2.898, 4.359, 20.877], [2.948, 6.112, 22.831], [2.945, 2.614, 22.838], [9.564, 6.105, 21.364], [10.365, 7.052, 15.93], [6.22, 0.405, 18.427], [4.223, 6.065, 18.93], [9.56, 9.608, 21.367], [6.896, 0.852, 22.467], [3.053, 9.808, 14.446], [5.754, 6.105, 22.887], [4.315, 6.108, 21.358], [1.705, 5.896, 19.031], [0.176, 4.356, 21.079], [9.433, 4.658, 17.153], [9.38, 9.89, 19.141], [1.652, 4.359, 22.465], [4.31, 9.609, 21.365], [5.749, 9.604, 22.893], [2.898, 0.866, 20.883], [6.747, 5.062, 17.507], [5.46, 6.238, 17.595], [4.005, 4.793, 13.567], [7.693, 4.604, 15.447], [0.642, 6.769, 12.639], [9.011, 5.781, 13.92], [5.667, 9.116, 11.247], [7.023, 1.594, 9.514], [8.31, 0.869, 14.032], [10.147, 9.481, 16.936], [2.341, 10.514, 12.96], [5.069, 5.81, 12.785], [2.869, 9.738, 9.572], [1.406, 4.052, 14.146], [4.927, 7.536, 13.338], [8.257, 1.453, 12.427], [2.343, 0.807, 18.65], [3.915, 0.624, 12.324]]}, "run_times": ["melt and quench of 2 cells with the learned potential PET-MAD, 64 runs (162 atoms): 1,917 to 4,628 s each on 4 vCPUs (AMD EPYC, Intel Xeon).", "r²SCAN relaxation, 128 runs (162 atoms): 103 to 1,247 s each on 16 vCPUs (AMD EPYC, Intel Xeon).", "HSE06 single point, 4 runs (162 atoms): 404 to 486 s each on 16 vCPUs (AMD EPYC)."]}